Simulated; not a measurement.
{"formula": "Ni6Co3S8", "space_group": "Imm2", "property": "magnetic moments under pressure", "method": {"name": "r²SCAN, from cells of slightly less and more volume with the shape and atoms relaxed, at 0 K", "program": "dft", "known_error": "In our tests of r²SCAN on three strongly magnetic metals, the net moment's fall with pressure was within 12% of the measured one in two of them, but three times too small in YFe₂, and in 29 crystals whose d ln m/d ln V was 1 or more, another meta-GGA found no magnetic order in half, and typically differed by a factor of two in the rest."}, "notes": ["The remaining notes are on the crystal's structure and ground state.", "r²SCAN can give a metal moments that are too large, or that the real one lacks, and can choose the wrong order."], "caution": "The crystal's structure or ground state is in some doubt; see the notes after the results.", "structure": {"cell": {"a": 7.028, "b": 7.025, "c": 9.96}, "sites": [["Ni", "4c", 0.2541, 0, -0.0008], ["Ni", "4d", 0, 0.2534, 0.2523], ["Ni", "4d", 0, 0.2539, 1], ["Co", "2a", 0, 0, 0.6307], ["Co", "4c", 0.251, 0, 0.2516], ["S", "2a", 0, 0, 0.3847], ["S", "2a", 0, 0, 0.8681], ["S", "2b", 0, 0.5, 0.3754], ["S", "2b", 0, 0.5, 0.8724], ["S", "8e", 0.2394, 0.2426, 0.6279]], "relaxed_in": "r²SCAN", "starting_structure": "a calculated one from the Materials Project"}, "values": {"log_moment_slope_with_log_volume": 3.1, "hydrostatic_bulk_modulus_GPa": 92.5}, "ground_state": {"method": "r²SCAN", "program": "dft", "energy_above_hull_meV_per_atom": 22, "magnetic_order": "ferrimagnetic", "kind_of_order_is_decided_in_this_method": false}, "notes_on_the_results": {"notes": ["With 2% less and more volume (steps of 0.02 in ln V), and the shape and atoms relaxed, in the same magnetic order, the pressure changes by +1.94 and −1.75 GPa, which is a bulk modulus of 92.5 GPa. Each 1% of volume changes a by 0.32%, b by 0.33% and c by 0.34%.", "The integral of the spin density's size, which is 0.31 μB per atom, changes by −6.62% when squeezed and by +5.78% when stretched, so d ln m/d ln V is 3.10. The net moment changes by −0.054 and +0.027 μB per formula unit.", "The remaining notes are on the crystal's structure and ground state.", "The magnetic order is undecided, since most of the net moment is that of Co spins, alone or in chains or layers, on which the other spins' couplings largely cancel, and no order was obtained that differs only in that these alternate."]}, "run_times": {"this_property": ["r²SCAN relaxation in a fixed cell, 9 runs (17 atoms, 7×7×7 k-mesh, spin-polarised): from 83 s (2 steps) to 5.1 min (5 steps) on 16 vCPUs (Intel Xeon), summing to 33 min."]}}